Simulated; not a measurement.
{"formula": "TlDyTe2", "space_group": "R-3m", "property": "band gap", "method": {"name": "HSE06, without phonons or spin–orbit coupling, but for the values that name the coupling", "program": "our DFT code", "known_error": "In our tests on six semiconductors with 4f electrons in the core, HSE06's gap was narrower than the measured one, mostly an edge of absorption, by 0.35 eV on average and by up to 0.6."}, "notes": ["Real 4f levels can lie within the gap, and absorb light below it.", "Coordinates of k are in the reciprocal axes of the conventional cell.", "The remaining notes are on the crystal's structure and ground state.", "Dy is calculated as trivalent, with its 4f electrons held in the core, so their moment and levels are left out. Its PAW file is pslibrary's, regenerated with an added f projector that was set by agreement with VASP.", "The ground state's values with spin–orbit coupling are our DFT code's without it, plus the changes that VASP finds in r²SCAN, since our DFT code can't add it with our PAW files that hold 4f electrons in the core."], "caution": "The crystal's structure or ground state is in some doubt; see the notes after the results.", "values": {"band_gap_eV": 0.95, "gap_type": "indirect", "valence_top_at": "zone-boundary point k = (0, 0, 1.5)", "conduction_bottom_at": "zone-boundary point k = (0, 0.5, 1)", "least_direct_gap_eV": 1.93, "least_direct_gap_at": "zone-boundary point k = (0, 0, 1.5)", "band_gap_with_spin_orbit_eV": 0.83, "least_direct_gap_with_spin_orbit_eV": 1.73}, "structure": {"cell": {"a": 4.399, "c": 24.271}, "sites": [["Tl", "3a", 0, 0, 0], ["Dy", "3b", 0, 0, 0.5], ["Te", "6c", 0, 0, 0.2384]], "relaxed_in": "r²SCAN+rVV10", "starting_structure": "a calculated one from the Materials Project"}, "ground_state": {"method": "r²SCAN+rVV10", "program": "our DFT code", "energy_above_hull_meV_per_atom": 0, "band_gap_eV": 0.73, "band_gap_with_spin_orbit_eV": 0.61, "magnetic_order_without_4f_moments": "none"}, "notes_on_the_results": {"notes": ["The gap with spin–orbit coupling is HSE06's, less the 0.12 eV that the coupling takes from the gap in VASP's r²SCAN on this structure. That is only an estimate, and may be too wide, since VASP's band edges weren't searched for. The least direct gap with it is estimated in the same way. The coupling can't be added in our DFT code, since our PAW files with 4f electrons in the core are only scalar-relativistic.", "The remaining notes are on the crystal's structure and ground state.", "The ground state's band edges weren't searched for again with spin–orbit coupling, so its gap with that may be too wide."]}, "run_times": {"this_property": ["Our DFT code, HSE06 single point with band energies (4 atoms, 108 k-points, bands at 3 k-points): 37 s on 16 vCPUs (AMD EPYC)."]}}